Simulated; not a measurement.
{"material": "amorphous SiO₂/largely crystalline HfO₂ with an oxide layer of Zr, at 3.6×10¹⁴ cations/cm²", "family": "thinner and thicker dipole layers between amorphous silica and largely crystalline hafnia", "design": {"dopant": "Zr", "codopant": null, "share": 50, "cations": 4}, "added_cations_1e14_per_cm2": {"Zr": 3.63}, "method": "Learned potentials made this structure. NEP89 quenched the two films, and PET-MAD relaxed them, and then, with every mass set to 25 u, melted the middle of the stack at 5000 K, held it at 3200 K for 4.5 ps, cooled it to 1400 K in 9 ps and then to 100 K, and relaxed it. r²SCAN at 500 eV (PAW, Γ point, dipole correction) then relaxed it for up to 12 steps, towards 0.12 eV/Å. Atoms tagged 0 stayed where the potentials put them, and those tagged 2 moved as one body. The undoped stacks' and crystalline oxides' values were calculated beforehand in the DFT code, with the same PAW files. A threshold shift is the vacuum step of a blank, which is the same stack with a layer of HfO₂, less this stack's. The blank's layer has as many cations as this one. What HSE06 adds to the blank is taken from a blank with eight. No cell was tested for whether bonds still join the silica to the hafnia.", "check_against_measurements": "At this dose the method failed its check. With La, Al and Y, mean shifts from the blank were 0.165 V off, where predicting no shift gives 0.166, though the three came out in the measured order. From the stack with no layer, which wasn't the check's zero, they were 0.05 V off. The measured values were interpolated or scaled from other doses, and the other elements and quantities are unchecked at this one. No measured shift was compared for Zr.", "limits": "There is no silicon channel, gate metal or fixed charge, and the layer was put at the interface by hand. The potentials have no explicit long-range electrostatics. PET-MAD's energies favour large dipoles more than r²SCAN's do, so it probably exaggerates differences between layers. The slab's free faces can set its gap. The melt's height is fixed by an assumed volume for each oxide, which the added thickness mostly repeats.", "note": "This is one small glass. Its step scatters from glass to glass by 0.6 to 1.2 V, depending on the layer, so only the mean of many is a prediction. A state's shares are as the DFT code divides it among the atoms, and another division would give other shares.", "zero_of_the_shifts": "The blank only adds HfO₂ to HfO₂, which should shift nothing, yet its vacuum step lies 0.21 ± 0.05 V from that of the stack with no layer, for an unknown cause. So the zero of these shifts is unsure by about that much, and those from the blank were mostly more negative than the measured ones. This layer's mean shift is negative from the blank and positive from the stack with no layer, so the calculation doesn't show which way it moves a threshold.", "threshold_shift_of_all_cells_V": {"mean": -0.005, "standard_error": 0.066, "cells": 126, "mean_from_the_stack_with_no_layer": 0.207}, "r2SCAN": {"vacuum_step_hafnia_less_silica_eV": -1.518, "slab_gap_eV": 4.51, "highest_filled_state_shares": {"Si": 0.0, "O": 0.95, "Hf": 0.05, "Zr": 0.0}, "lowest_empty_state_shares": {"Si": 0.02, "O": 0.35, "Hf": 0.04, "Zr": 0.59}, "threshold_shift_V": 0.18, "largest_force_left_eV_per_angstrom": 0.058, "dopants": {"Zr": {"effective_coordination_number": 4.61, "oxygen_bond_angstrom": 2.032, "share_of_its_oxygens_on_Si": 0.68, "share_of_its_oxygens_on_Hf": 0.42}}, "Si_O_Si_bridges": 41, "oxygens_on_one_Si": 14, "O_O_bonds": 0}, "structure_from_the_learned_potentials": {"cell_angstrom": [10.5, 10.5, 28.0], "elements": "Si O O O O Si Si O O O Si O Si O O Si Si O Si Si O O O O O O O Si O O Si O O O O O O O Si O Si Si O O Si O Si O O O O Si O O O O Si O O O Si O O Si O O Si O O Si Si Si O O O O Hf O O Hf Hf O O O O O Hf O O O O O Hf O O O Hf O O O O O O Hf O O Hf Hf Hf O O O O O Hf O O Hf Hf Hf O O Hf O O Hf O O O O Hf Hf O O Hf O Hf O Hf Hf O Hf Hf O O Zr O O O Zr O O Zr O Zr O", "tags": "111110100100100011010101010011010011110010011010100100100001111001011011112111211211121112121122212211112122121221111112222221212122112222122222111111111111", "positions_angstrom": [[8.303, 4.796, 11.548], [8.971, 8.413, 17.069], [2.081, 8.275, 11.33], [6.215, 5.245, 13.951], [8.834, 4.539, 13.063], [1.683, 9.349, 5.964], [9.102, 6.881, 9.674], [3.358, 4.165, 8.56], [4.925, 0.256, 5.722], [8.132, 7.972, 10.427], [9.61, 0.079, 6.148], [5.833, 0.377, 8.188], [3.404, 1.784, 11.342], [0.012, 7.313, 8.84], [5.95, 8.423, 5.392], [5.747, 9.278, 8.458], [8.805, 2.367, 9.987], [1.896, 2.421, 11.386], [7.364, 8.308, 6.236], [5.567, 0.548, 15.433], [2.105, 6.207, 7.807], [0.808, 4.392, 12.58], [8.967, 1.576, 5.97], [10.265, 3.116, 10.172], [4.511, 8.769, 7.513], [5.614, 8.733, 9.949], [7.072, 8.589, 7.82], [4.584, 9.181, 5.919], [8.849, 0.944, 10.746], [3.277, 0.183, 11.531], [1.116, 0.447, 8.269], [4.293, 2.557, 12.399], [8.209, 4.13, 6.66], [3.106, 8.949, 5.241], [0.271, 8.065, 14.155], [6.913, 5.56, 11.448], [5.719, 2.002, 14.776], [6.894, 10.019, 11.699], [8.014, 2.541, 6.892], [8.266, 6.064, 8.561], [10.467, 9.546, 13.616], [0.682, 6.831, 7.436], [0.907, 7.991, 6.357], [1.033, 10.24, 12.613], [6.718, 8.521, 11.123], [1.533, 2.036, 8.254], [8.259, 0.263, 12.116], [8.243, 2.182, 8.464], [1.644, 4.988, 10.362], [2.145, 10.183, 7.276], [6.48, 2.259, 6.485], [1.89, 9.877, 11.27], [10.131, 0.107, 7.706], [10.202, 5.732, 6.78], [4.38, 5.459, 12.32], [7.892, 6.78, 6.067], [8.597, 5.654, 7.011], [3.987, 2.076, 7.294], [8.492, 9.428, 5.829], [9.435, 5.754, 10.824], [0.952, 3.664, 11.108], [3.583, 6.473, 9.979], [7.894, 3.416, 10.799], [5.31, 1.259, 6.926], [0.48, 10.253, 5.27], [3.803, 1.979, 9.793], [3.064, 2.584, 8.492], [1.269, 10.372, 9.81], [6.026, 7.661, 12.339], [2.675, 5.5, 9.127], [5.877, 6.048, 12.584], [10.23, 4.196, 13.832], [9.138, 9.524, 12.696], [1.917, 0.342, 17.16], [1.961, 9.376, 20.945], [8.141, 1.351, 13.286], [7.265, 9.518, 17.421], [5.44, 0.59, 17.129], [8.96, 9.376, 20.944], [3.684, 9.651, 17.219], [1.963, 6.947, 18.641], [3.711, 9.05, 22.758], [2.712, 6.779, 13.79], [0.206, 5.162, 15.065], [0.167, 0.284, 19.063], [1.957, 1.403, 20.744], [0.171, 4.335, 17.276], [0.241, 5.507, 19.02], [3.652, 2.843, 18.863], [5.46, 4.124, 20.944], [7.221, 0.278, 19.056], [8.961, 4.128, 20.947], [5.424, 7.025, 18.609], [10.244, 10.409, 15.007], [3.71, 1.357, 22.698], [0.209, 6.609, 22.709], [3.712, 10.488, 21.227], [8.895, 5.536, 17.186], [7.21, 6.608, 22.703], [1.961, 4.127, 20.942], [0.276, 8.1, 18.76], [5.518, 5.672, 17.163], [3.741, 0.297, 19.025], [5.396, 1.814, 18.715], [0.213, 3.798, 22.757], [5.502, 8.531, 17.16], [5.46, 7.903, 22.334], [0.209, 10.49, 21.228], [7.151, 4.363, 17.524], [7.209, 3.798, 22.759], [3.642, 4.205, 15.276], [0.209, 9.051, 22.757], [8.958, 1.404, 20.747], [5.474, 3.214, 17.192], [3.713, 4.29, 17.296], [3.599, 8.105, 18.672], [0.062, 2.849, 18.725], [8.889, 1.732, 18.67], [8.976, 6.962, 18.618], [8.96, 7.904, 22.335], [8.961, 6.655, 20.75], [3.712, 6.607, 22.706], [5.46, 2.652, 22.333], [5.458, 1.403, 20.747], [0.21, 1.357, 22.7], [1.91, 1.742, 18.609], [7.208, 9.049, 22.758], [1.86, 5.738, 17.001], [5.458, 6.651, 20.75], [7.243, 8.026, 18.885], [8.96, 2.652, 22.333], [1.959, 7.905, 22.338], [8.687, 2.978, 16.792], [7.217, 5.542, 19.142], [0.211, 5.242, 21.235], [5.461, 9.374, 20.942], [3.711, 5.241, 21.232], [7.211, 1.356, 22.704], [0.195, 9.623, 17.326], [7.211, 5.24, 21.232], [1.959, 6.655, 20.753], [1.96, 2.652, 22.33], [7.212, 10.49, 21.231], [3.71, 3.798, 22.758], [7.22, 2.878, 18.966], [8.824, 1.403, 15.16], [1.897, 3.206, 17.137], [4.24, 10.152, 15.264], [7.085, 10.393, 15.437], [1.456, 6.872, 15.179], [1.872, 8.339, 16.678], [9.01, 0.447, 17.118], [2.666, 6.46, 11.796], [3.644, 5.567, 19.032], [4.898, 3.668, 13.949], [10.171, 2.744, 14.493]]}, "structure_after_r2SCAN": {"cell_angstrom": [10.5, 10.5, 28.0], "elements": "Si O O O O Si Si O O O Si O Si O O Si Si O Si Si O O O O O O O Si O O Si O O O O O O O Si O Si Si O O Si O Si O O O O Si O O O O Si O O O Si O O Si O O Si O O Si Si Si O O O O Hf O O Hf Hf O O O O O Hf O O O O O Hf O O O Hf O O O O O O Hf O O Hf Hf Hf O O O O O Hf O O Hf Hf Hf O O Hf O O Hf O O O O Hf Hf O O Hf O Hf O Hf Hf O Hf Hf O O Zr O O O Zr O O Zr O Zr O", "tags": "111110100100100011010101010011010011110010011010100100100001111001011011112111211211121112121122212211112122121221111112222221212122112222122222111111111111", "positions_angstrom": [[8.186, 4.921, 11.506], [8.613, 8.823, 16.89], [2.086, 8.428, 11.26], [6.169, 5.493, 14.051], [8.686, 4.636, 13.02], [1.683, 9.349, 5.964], [9.077, 6.953, 9.644], [3.358, 4.165, 8.56], [4.925, 0.256, 5.722], [8.164, 8.111, 10.366], [9.61, 0.079, 6.148], [5.833, 0.377, 8.188], [3.274, 1.946, 11.364], [0.012, 7.313, 8.84], [5.95, 8.423, 5.392], [5.747, 9.278, 8.458], [8.783, 2.523, 9.944], [1.742, 2.518, 11.302], [7.364, 8.308, 6.236], [5.28, 0.887, 15.238], [2.105, 6.207, 7.807], [0.683, 4.506, 12.53], [8.967, 1.576, 5.97], [10.202, 3.337, 10.043], [4.511, 8.769, 7.513], [5.597, 8.69, 9.936], [7.072, 8.589, 7.82], [4.584, 9.181, 5.919], [8.918, 1.154, 10.773], [3.139, 0.366, 11.69], [1.116, 0.447, 8.269], [4.074, 2.906, 12.346], [8.209, 4.13, 6.66], [3.106, 8.949, 5.241], [-0.099, 8.247, 14.105], [6.788, 5.675, 11.474], [5.521, 2.346, 14.625], [6.803, 10.266, 11.416], [8.014, 2.541, 6.892], [8.266, 6.064, 8.561], [10.19, 9.743, 13.578], [0.682, 6.831, 7.436], [0.907, 7.991, 6.357], [0.818, 10.3, 12.565], [6.762, 8.68, 11.069], [1.533, 2.036, 8.254], [8.09, 0.517, 12.021], [8.243, 2.182, 8.464], [1.607, 5.098, 10.349], [2.145, 10.183, 7.276], [6.48, 2.259, 6.485], [1.806, 10.015, 11.303], [10.131, 0.107, 7.706], [10.202, 5.732, 6.78], [4.375, 5.834, 12.428], [7.892, 6.78, 6.067], [8.597, 5.654, 7.011], [3.987, 2.076, 7.294], [8.492, 9.428, 5.829], [9.353, 5.878, 10.85], [0.855, 3.803, 11.057], [3.598, 6.478, 9.963], [7.818, 3.568, 10.697], [5.31, 1.259, 6.926], [0.48, 10.253, 5.27], [3.754, 1.987, 9.824], [3.064, 2.584, 8.492], [1.239, 10.445, 9.82], [6.215, 7.898, 12.406], [2.675, 5.5, 9.127], [5.917, 6.316, 12.673], [10.1, 4.348, 13.765], [8.85, 9.761, 12.695], [1.578, 0.744, 16.965], [1.6, 9.868, 20.739], [7.876, 1.642, 13.14], [6.913, 9.925, 17.254], [5.139, 0.985, 16.926], [8.598, 9.868, 20.737], [3.34, 10.07, 17.02], [1.628, 7.412, 18.461], [3.35, 9.542, 22.552], [2.485, 7.074, 13.692], [-0.008, 5.396, 14.949], [-0.183, 0.744, 18.85], [1.596, 1.895, 20.537], [-0.163, 4.748, 17.125], [-0.113, 5.975, 18.832], [3.325, 3.286, 18.67], [5.099, 4.616, 20.737], [6.86, 0.752, 18.861], [8.6, 4.62, 20.741], [5.075, 7.457, 18.41], [9.967, 10.664, 14.925], [3.349, 1.849, 22.492], [-0.152, 7.101, 22.502], [3.351, 10.981, 21.021], [8.572, 5.95, 16.985], [6.849, 7.1, 22.497], [1.6, 4.62, 20.736], [-0.065, 8.546, 18.557], [5.139, 6.098, 16.96], [3.398, 0.761, 18.804], [5.073, 2.254, 18.492], [-0.148, 4.29, 22.551], [5.153, 8.934, 16.966], [5.099, 8.395, 22.127], [-0.152, 10.983, 21.022], [6.8, 4.814, 17.271], [6.848, 4.29, 22.553], [3.314, 4.591, 15.107], [-0.152, 9.543, 22.55], [8.597, 1.896, 20.541], [5.131, 3.631, 16.954], [3.368, 4.712, 17.138], [3.26, 8.571, 18.504], [-0.294, 3.294, 18.551], [8.535, 2.18, 18.464], [8.629, 7.395, 18.41], [8.598, 8.396, 22.128], [8.6, 7.147, 20.543], [3.35, 7.1, 22.499], [5.098, 3.144, 22.127], [5.097, 1.895, 20.541], [-0.151, 1.85, 22.494], [1.572, 2.158, 18.403], [6.847, 9.541, 22.552], [1.562, 6.121, 16.876], [5.097, 7.143, 20.544], [6.891, 8.475, 18.715], [8.599, 3.144, 22.127], [1.598, 8.397, 22.131], [8.342, 3.374, 16.56], [6.851, 6.0, 18.905], [-0.151, 5.735, 21.028], [5.1, 9.866, 20.735], [3.35, 5.733, 21.026], [6.85, 1.848, 22.498], [-0.143, 10.034, 17.116], [6.85, 5.732, 21.026], [1.598, 7.147, 20.546], [1.599, 3.144, 22.123], [6.85, 10.982, 21.024], [3.349, 4.29, 22.551], [6.879, 3.352, 18.732], [8.52, 1.744, 15.018], [1.554, 3.608, 16.96], [3.919, 10.551, 15.063], [6.769, 10.688, 15.246], [1.213, 7.161, 15.053], [1.569, 8.718, 16.49], [8.652, 0.846, 16.942], [2.634, 6.634, 11.733], [3.309, 6.028, 18.852], [4.678, 4.038, 13.905], [10.046, 2.906, 14.442]]}, "run_times": ["melt and quench of 2 cells with the learned potential PET-MAD, 64 runs (156 atoms): 1,876 to 5,556 s each on 4 vCPUs (AMD EPYC, Intel Xeon).", "r²SCAN relaxation, 128 runs (156 atoms): 100 to 693 s each on 16 vCPUs (AMD EPYC, Intel Xeon).", "HSE06 single point, 4 runs (156 atoms): 367 to 879 s each on 16 vCPUs (AMD EPYC, Intel Xeon)."]}